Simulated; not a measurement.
{"formula": "KNOF2", "space_group": "Pnma", "property": "dielectric response", "method": {"name": "r²SCAN perturbation theory, at 0 K", "program": "dft", "known_error": "In our tests against measurements, in r²SCAN, electronic permittivities of main-group and closed-shell compounds were typically 4% too high (65 crystals), and static ones under 20 were 4% off (85, mostly measured at room temperature)."}, "notes": ["The indices and the reflectance, at normal incidence, hold well below the gap and above the vibrations, and the polarisability is by Clausius and Mossotti's relation. A single permittivity is a mean over directions, and the single index and the reflectance follow from the mean electronic permittivity. The principal indices are listed lowest first, and the birefringence is their spread.", "Tensors have x along a and y in the plane of a and b, and a Born tensor is that of the atom at its site's listed position, with a row for each direction of the field.", "The listed frequencies are harmonic, at Γ and transverse, with each degenerate set given once. Stability away from Γ wasn't calculated.", "The remaining notes are on the crystal's structure and ground state.", "The gap in r²SCAN is typically 20 to 30% too narrow, by our tests."], "caution": "The crystal's structure or ground state is in some doubt; see the notes after the results.", "values": {"static_permittivity": 5.74, "electronic_permittivity": 2.26, "ionic_permittivity": 3.48, "refractive_index": 1.5, "principal_refractive_indices": [1.464, 1.481, 1.562], "birefringence": 0.097, "reflectance_below_the_gap": 0.04, "electronic_polarisability_Å3_per_formula_unit": 5.54, "static_permittivity_tensor": [[4.42, 0, 0], [0, 7.93, 0], [0, 0, 4.87]], "electronic_permittivity_tensor": [[2.14, 0, 0], [0, 2.44, 0], [0, 0, 2.19]], "born_charges_e": [{"site": "K", "mean": 1.18, "tensor": [[1.07, 0, 0.07], [0, 1.27, 0], [-0.14, 0, 1.2]]}, {"site": "N", "mean": 1.62, "tensor": [[0.87, 0, 1.17], [0, 1.62, 0], [0.16, 0, 2.37]]}, {"site": "O", "mean": -0.48, "tensor": [[0.2, 0, -0.85], [0, 0.03, 0], [0.29, 0, -1.68]]}, {"site": "F", "mean": -1.16, "tensor": [[-1.07, 0.22, -0.06], [0.4, -1.46, 0.25], [-0.17, 0.34, -0.94]]}], "infrared_active_frequencies_cm-1": [92, 93, 96, 99, 132, 139, 150, 165, 180, 189, 191, 221, 228, 240, 324, 338, 462, 483, 516, 2028, 2036], "permittivity_that_each_adds": [0.19, 0.02, 0.01, 0.09, 0.06, 0.05, 0.2, 0.25, 0.41, 0.23, 0.5, 0.1, 0.77, 0.09, 0.14, 0.05, 0.17, 0.11, 0.02, 0.03, 0.01], "other_optical_frequencies_cm-1": [59, 66, 69, 78, 82, 88, 94, 95, 96, 103, 111, 131, 135, 147, 151, 151, 158, 167, 170, 186, 190, 191, 199, 214, 227, 231, 247, 318, 355, 443, 444, 477, 477, 518, 2032, 2060], "highest_polar_longitudinal_frequency_cm-1": 2065}, "structure": {"cell": {"a": 6.838, "b": 6.279, "c": 7.309}, "sites": [["K", "4c", 0.1152, 0.25, 0.1172], ["N", "4c", 0.0191, 0.25, 0.7117], ["O", "4c", 0.0485, 0.25, 0.5628], ["F", "8d", 0.1739, 0.0186, 0.8156]], "relaxed_in": "r²SCAN", "starting_structure": "a calculated one from the Materials Project"}, "ground_state": {"method": "r²SCAN", "program": "dft", "energy_above_hull_meV_per_atom": 0, "magnetic_order": "none"}, "notes_on_the_results": {"notes": ["Of the 3.48 that the ions add to the mean permittivity, 0.77 comes from the vibration at 228 cm⁻¹ (kinetic energy 54% F, 34% O and 12% N), 0.50 from that at 191 cm⁻¹ (56% F and 40% K) and 0.41 from that at 180 cm⁻¹ (62% F and 33% K). The lowest vibration that adds 0.1 or more is at 92 cm⁻¹ (54% F, 24% O and 18% K), and adds 0.19. The polar vibrations' mean frequency, weighted by what each adds and taken over inverse squares, is 176 cm⁻¹.", "The lowest optical vibration's kinetic energy is 45% F, 27% O, 15% N and 14% K, and the highest one's 54% N and 46% O.", "The structure's symmetry forbids piezoelectricity.", "The remaining notes are on the crystal's structure and ground state.", "The crystal's relaxation moved far from the starting structure."]}, "run_times": {"this_property": ["r²SCAN DFPT Γ-point phonons, permittivity and Born charges with their ground state (20 atoms, 36 k-points, further k-points of its own for the field's response): 34 s on 16 vCPUs (AMD EPYC)."]}}